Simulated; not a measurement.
{"capacitor": "A film of polar (Pca2₁) Hf₀.₅Zr₀.₅O₂ (001), 8 cation planes thick, at the polar bulk's lattice, between Ta-ended TaN(111) electrodes, with 1/2 H added for each outermost cation at the top face", "model": "It's a periodic stack at 0 K, which starts as one domain with abrupt, coherent interfaces, though the search may move their outermost anions. One slab of the electrode joins the film's top to the next image's bottom, which shorts the capacitor. The cell's area is 79.2 Å², each plane has 6 of the film's cations, and the electrodes are strained onto it. The alloy is one ordered arrangement, with the same composition in every layer, so its gap can differ from a random alloy's. Unless a change is named, the film starts stoichiometric, with each face ending in half of a plane of O, one for each outermost cation. Polarisation is counted from the cubic fluorite's, with every O kept between its two planes of cations.", "method": "Plane-wave PAW DFT in VASP 6.6.1 at 520 eV, with 2 irreducible k-points, Gaussian smearing of 0.15 eV and no spin. For each face the learned potential PET-MAD proposed structures, from a basin-hopping search of the registry and the outermost atoms' places, at one orientation of the electrode. Where it found several low ones, they were ranked by three DFT steps each, in a film of 6 cation planes whose middle was held as in the bulk. The whole stack's atoms and its third cell vector were then relaxed in r²SCAN+rVV10, with PET-MAD proposing the steps. Every other method is a single point on that structure. A barrier is the distance from the Fermi level to the film's band edge, extrapolated to its outermost cations along the straight line of the electrostatic potential at its middle's atoms, whose slope is the field. In a polar (001) fluorite that line is fitted with a tail from each face, which falls to 31% a plane, so its field is the one that the middle would have without the faces' distortions. r²SCAN+rVV10's edges are those of a crystal that repeats the film's middle, on a Γ-centred mesh and without spin–orbit coupling. Each other method's edges are those, moved by its difference from r²SCAN+rVV10 in the bulk. r²SCAN+rVV10, PBEsol, LDA and RPBE, whose gaps are too small, are each self-consistent in the whole stack, as is TASK, whose gap is wider. The values with HSE06's edges keep r²SCAN+rVV10's potential and Fermi level in the stack. The polarisation is the Berry phase of the crystal that repeats the middle, and the displacement field adds the electrons' response to the film's field, by PBEsol's optical permittivity. A layer's offset is null where it lacks a fifth or more of the bulk's anions. A contact is a pair within 1.2 times the sum of its covalent radii, and isn't a bond where anions lie between two metals.", "known_errors": "These ideal interfaces miss our marks against measured ones, which are rough, oxidised and full of defects. Our 52 barriers with HSE06's edges are a mean of 0.6 eV (28%) off, counting three that we couldn't calculate as wholly wrong, and their changes between electrodes 0.47 eV (94%), with 71% of signs right. In GaN the Fermi level always came out too near the valence band, by up to 1.2 eV. In our own tests, HSE06 in the whole stack differed from its edges alone by a mean of 0.15 eV, and by up to 0.7 (25%). An electrode twice as thick moved two stacks' barriers by up to 0.07 eV (3%), and Quantum ESPRESSO matched VASP's PBEsol barriers to a mean of 0.01 eV (under 1%). The barriers' changes on switching also miss our mark. Eight are a mean of 0.7 eV (130%) from measured ones, which is worse than guessing no change. SrRuO₃'s screening length on BaTiO₃ is 2.1 and 3.4 times two measured ones. An electrode twice as thick moved two stacks' changes by 0.05 eV (14 and 10%). The four built-in voltages that we checked against measurements were a mean of 1.3 V (about 190%) off, and two had the wrong sign. These energies have no measured values to be checked against. Faces of nearly the same energy can have very different barriers, and the search can miss a lower one. Between HfO₂, Hf₀.₅Zr₀.₅O₂ and ZrO₂ on one electrode, beyond the usual shift between those films, 30% of the barriers differed by over 0.25 eV (14% of their mean), and the worst by 2.5 eV, which can reverse the change on switching. So such a difference may come from the face that was found, and not from the film or electrode.", "numerical_checks": {"polarised_upwards": "The relaxation took 11 DFT points, and left a largest force of 0.037 eV/Å. With the faces' tails fitted, r²SCAN+rVV10's voltage across the film, as the top's barrier less the bottom's, is -0.09 V, where a plain line gives -0.23. A single point with spin ended with moments of up to 0.14 µB, on Zr, and an energy 0.027 eV a cell lower. A finer k-mesh moves PBEsol's barriers by up to 0.003 eV (0.1% of its gap), and the voltage across the film from 0.026 to 0.029 V (by 12%). Spin moves r²SCAN+rVV10's barriers by up to 0.020 eV (0.4% of its gap), and the voltage across the film from -0.086 to -0.051 V (by 41%).", "polarised_downwards": "The relaxation took 7 DFT points, and left a largest force of 0.029 eV/Å. With the faces' tails fitted, r²SCAN+rVV10's voltage across the film, as the top's barrier less the bottom's, is -0.93 V, where a plain line gives -0.73. A single point with spin kept some moments, but changed the energy by under 0.005 eV a cell, which is too little to tell whether the stack is magnetic. A finer k-mesh moves PBEsol's barriers by up to 0.015 eV (0.4% of its gap), and the voltage across the film from -0.836 to -0.847 V (by 1%)."}, "doubts": ["Some of these results are doubtful; see the notes after them."], "the_film's_bulk": {"lattice": "stress-free", "atoms_in_its_cell": 12, "that_cell's_r²SCAN+rVV10_edges_A": [5.245, 5.035, 5.057], "angles_deg": [90.0, 90.0, 90.0], "gaps_eV": {"r²SCAN+rVV10": 4.59, "PBEsol": 4.03, "LDA": 3.97, "RPBE": 4.14, "TASK": 5.33, "HSE06": 5.75}, "the_polar_phase's_r²SCAN+rVV10_polarisation_across_the_film_uC_per_cm2": 54.7, "its_PBEsol_optical_permittivity": 5.22}, "the_electrodes": {"crystal": "rock-salt TaN", "face": "Ta-ended TaN(111)", "r²SCAN+rVV10_bulk_a_b_c_A": [4.387, 4.387, 4.387], "principal_strains_to_fit_the_film_percent": [-2.4, -2.6], "atomic_planes": 7, "atoms_in_its_first_plane": {"Ta": 10}}, "on_switching": {"about": "Each polarity has its own lowest interfaces, so these include any change in their bonding or registry, which a real electrode may not follow. The effective screening length is ε₀ times the barrier's change over the displacement field's, and is negative where that bonding outweighs the imperfect screening.", "the_bottom_electrode": {"electron_barrier_with_the_polarisation_pointing_away_less_towards_it_eV": {"r²SCAN+rVV10": -0.8, "PBEsol": -0.74, "LDA": -0.74, "RPBE": -0.76, "TASK": -0.88, "the_methods_agree_in_sign": "yes", "PBEsol_on_a_finer_k-mesh": -0.76, "r²SCAN+rVV10_with_spin": -0.81}, "r²SCAN+rVV10_effective_screening_length_A": -0.06}, "the_top_electrode": {"electron_barrier_with_the_polarisation_pointing_away_less_towards_it_eV": {"r²SCAN+rVV10": -0.04, "PBEsol": -0.12, "LDA": -0.12, "RPBE": -0.09, "TASK": 0.06, "the_methods_agree_in_sign": "no", "PBEsol_on_a_finer_k-mesh": -0.12, "r²SCAN+rVV10_with_spin": -0.06}, "r²SCAN+rVV10_effective_screening_length_A": -0.003}, "built-in_voltage_as_the_top's_electron_barrier_less_the_bottom's_interpolated_to_no_displacement_field_V": {"r²SCAN+rVV10": -0.46, "PBEsol": -0.36, "LDA": -0.35, "RPBE": -0.4, "TASK": -0.6, "the_methods_agree_in_sign": "yes"}, "mean_of_the_two_electron_barriers_upwards_less_downwards_eV": {"r²SCAN+rVV10": -0.38, "PBEsol": -0.31, "LDA": -0.31, "RPBE": -0.33, "TASK": -0.47, "the_methods_agree_in_sign": "yes"}, "energy_polarised_upwards_less_downwards_J_per_m2": {"r²SCAN+rVV10": -0.26, "PBEsol": -0.19, "LDA": -0.16, "RPBE": -0.32, "the_methods_agree_in_sign": "yes", "PBEsol_on_a_finer_k-mesh": -0.19, "r²SCAN+rVV10_with_spin": -0.27}, "r²SCAN+rVV10_voltage_on_the_top_electrode_that_would_make_both_equally_stable_to_first_order_V": 0.22}, "what_the_change_does": {"about": "These are against the same capacitor with no change. The changed face was searched afresh, so they include any change in its reconstruction or registry, which can outweigh a small change's own effect. The H comes from H₂ at 0 K, with no zero-point energy or correction of the molecule's binding.", "without_the_change": "It stays polar, with 112% of the bulk's polarisation across its middle.", "polarised_upwards": {"outcome": "It stays polar, with 97% of the bulk's polarisation across its middle.", "shift_of_the_top's_electron_barrier_eV": {"r²SCAN+rVV10": -0.9, "PBEsol": -0.72, "LDA": -0.72, "RPBE": -0.79, "TASK": -1.14, "the_methods_agree_in_sign": "yes"}, "energy_of_the_change_eV_for_each_atom_added": {"r²SCAN+rVV10": -1.1, "PBEsol": -1.08, "LDA": -1.28, "RPBE": -0.77, "the_methods_agree_in_sign": "yes", "PBEsol_on_a_finer_k-mesh": -1.08, "r²SCAN+rVV10_with_spin": -1.1}}, "polarised_downwards": {"outcome": "It stays polar, with 114% of the bulk's polarisation across its middle.", "shift_of_the_top's_electron_barrier_eV": {"r²SCAN+rVV10": -0.11, "PBEsol": -0.08, "LDA": -0.08, "RPBE": -0.1, "TASK": -0.14, "the_methods_agree_in_sign": "yes"}, "energy_of_the_change_eV_for_each_atom_added": {"r²SCAN+rVV10": -0.67, "PBEsol": -0.76, "LDA": -1.01, "RPBE": -0.24, "the_methods_agree_in_sign": "yes", "PBEsol_on_a_finer_k-mesh": -0.77, "r²SCAN+rVV10_with_spin": -0.66}}}, "polarised_upwards": {"outcome": "It stays polar, with 97% of the bulk's polarisation across its middle.", "between_the_outermost_cation_planes_A": 17.6, "barriers_at_the_bottom_and_top_eV": {"HSE06's edges on r²SCAN+rVV10's line-up": {"for_electrons": [1.46, 1.37], "for_holes": [4.33, 4.42]}, "r²SCAN+rVV10": {"for_electrons": [1.04, 0.95], "for_holes": [3.6, 3.68]}, "PBEsol": {"for_electrons": [0.84, 0.87], "for_holes": [3.23, 3.2]}, "LDA": {"for_electrons": [0.8, 0.83], "for_holes": [3.21, 3.18]}, "RPBE": {"for_electrons": [0.89, 0.87], "for_holes": [3.29, 3.31]}, "TASK": {"for_electrons": [1.3, 1.07], "for_holes": [4.06, 4.3]}, "PBEsol_on_a_finer_k-mesh": {"for_electrons": [0.84, 0.87], "for_holes": [3.23, 3.2]}, "r²SCAN+rVV10_with_spin": {"for_electrons": [1.02, 0.97], "for_holes": [3.61, 3.66]}}, "upward_field_in_the_film_MV_per_cm": {"r²SCAN+rVV10": -0.5, "PBEsol": 0.1, "LDA": 0.2, "RPBE": -0.1, "TASK": -1.3}, "r²SCAN+rVV10_in_the_middle": {"upward_polarisation_of_its_structure_at_no_field_uC_per_cm2": 53.2, "upward_displacement_field_uC_per_cm2": 53.0, "strain_across_the_film_percent": -0.1}, "r²SCAN+rVV10_cation_planes_from_the_bottom": {"height_A": [0.0, 2.49, 5.02, 7.55, 10.08, 12.6, 15.13, 17.6], "cations'_offset_above_their_layer's_anions_A": [null, 0.27, 0.28, 0.28, 0.29, 0.29, 0.29, null], "that_offset_in_the_bulk_A": [0.29, 0.29, 0.29, 0.29, 0.29, 0.29, 0.29, 0.29], "states_at_the_Fermi_level_per_eV_and_cation": [0.28, 0.014, 0.0014, 0.00018, 0.00031, 0.0037, 0.057, 0.2], "cations'_mean_Bader_charge_e": [2.28, 2.66, 2.67, 2.67, 2.67, 2.67, 2.65, 2.32]}, "r²SCAN+rVV10_interfaces": {"bottom": {"outermost_cations_to_the_electrode's_first_plane_A": 2.81, "that_plane's_buckling_A": 0.18, "outermost_non-metals'_heights_beyond_those_cations_A": {"O": [1.47, 1.49, 1.51, 1.53, 1.54, 1.6]}, "contacts_from_the_film_to_the_electrode": [{"pair": "O–Ta", "per_nm2": 22.7, "shortest_and_mean_A": [2.12, 2.18]}, {"pair": "Zr–Ta", "per_nm2": 13.9, "shortest_and_mean_A": [2.9, 3.46]}, {"pair": "Hf–Ta", "per_nm2": 13.9, "shortest_and_mean_A": [2.94, 3.53]}], "Bader_charge_of_the_electrode's_nearer_half_e_per_nm2": 4.98, "outermost_non-metals'_mean_Bader_charges_e": {"O": -1.35}, "search": "PET-MAD relaxed 192 structures, and DFT tried 3. In J/m² over the chosen one they had 0.03, 0.00, 0.03 in r²SCAN+rVV10, roughly, and -0.04, 0.00, 0.06 on PET-MAD."}, "top": {"outermost_cations_to_the_electrode's_first_plane_A": 2.73, "that_plane's_buckling_A": 0.47, "outermost_non-metals'_heights_beyond_those_cations_A": {"H": [0.82, 1.01, 1.02], "O": [0.51, 0.51, 0.55, 0.76, 1.1, 1.72]}, "contacts_from_the_film_to_the_electrode": [{"pair": "H–Ta", "per_nm2": 3.8, "shortest_and_mean_A": [1.81, 1.86]}, {"pair": "O–Ta", "per_nm2": 11.4, "shortest_and_mean_A": [2.01, 2.15]}, {"pair": "Hf–N", "per_nm2": 1.3, "shortest_and_mean_A": [2.09, 2.09]}, {"pair": "Zr–Ta", "per_nm2": 13.9, "shortest_and_mean_A": [2.9, 3.4]}, {"pair": "Hf–Ta", "per_nm2": 15.1, "shortest_and_mean_A": [2.94, 3.47]}], "Bader_charge_of_the_electrode's_nearer_half_e_per_nm2": 3.05, "outermost_non-metals'_mean_Bader_charges_e": {"H": -0.64, "O": -1.31}, "search": "PET-MAD relaxed 192 structures, and DFT tried 4. In J/m² over the chosen one they had 0.00, 0.03, 0.29, 0.22 in r²SCAN+rVV10, roughly, and 0.00, 0.18, 0.18, 0.27 on PET-MAD."}}, "r²SCAN+rVV10_structure": {"formula": "O96Hf24Zr24H3Ta40N30", "cell_A": [[5.245, 0.0, 0.0], [0.005, 15.105, 0.0], [-1.193, 1.859, 31.158]], "only_these_atoms_are_printed": "those from 0.7 Å inside the outermost cations' planes to 3.7 Å outside", "atoms_x_y_z_A": "Ta 3.43 7.88 -2.88; Ta 0.75 9.39 -2.86; Ta 0.78 6.45 -2.86; Ta 3.36 4.94 -2.86; Ta 3.33 10.89 -2.83; Ta 0.80 3.38 -2.82; Ta 3.44 1.93 -2.79; Ta 0.81 0.37 -2.75; Ta 0.74 12.43 -2.74; Ta 3.40 13.92 -2.70; O 4.24 9.41 -1.60; O 4.31 6.37 -1.54; O 1.53 4.93 -1.53; O 4.25 3.58 -1.51; O 1.56 10.86 -1.49; O 4.20 12.27 -1.47; Zr 2.53 2.24 -0.06; Zr 2.64 7.35 -0.03; Zr 2.58 12.44 -0.03; Hf 5.18 14.91 0.00; Hf 5.19 4.80 0.01; Hf 0.07 9.87 0.11; Zr 2.60 0.03 17.39; Hf 0.03 12.20 17.40; Hf 0.32 7.43 17.62; Zr 2.82 4.82 17.67; Hf 0.13 2.55 17.71; Zr 2.84 9.65 17.78; O 4.44 0.81 18.10; O 1.71 11.27 18.10; O 3.92 6.46 18.15; O 1.89 1.67 18.36; H 1.15 5.65 18.42; H 4.40 4.05 18.61; H 1.91 8.01 18.62; O 4.30 10.93 18.69; N 0.45 13.08 19.25; O 3.03 14.32 19.32; Ta 4.22 0.86 20.10; Ta 1.45 11.31 20.17; Ta 4.01 6.75 20.21; Ta 1.53 2.34 20.28; Ta 1.39 5.28 20.31; Ta 1.40 8.26 20.36; Ta 4.14 3.78 20.38; Ta 4.03 9.75 20.42; Ta 4.09 12.58 20.44; Ta 1.33 14.41 20.57"}}, "polarised_downwards": {"outcome": "It stays polar, with 114% of the bulk's polarisation across its middle.", "between_the_outermost_cation_planes_A": 17.61, "barriers_at_the_bottom_and_top_eV": {"HSE06's edges on r²SCAN+rVV10's line-up": {"for_electrons": [2.26, 1.33], "for_holes": [3.53, 4.46]}, "r²SCAN+rVV10": {"for_electrons": [1.83, 0.91], "for_holes": [2.8, 3.72]}, "PBEsol": {"for_electrons": [1.58, 0.75], "for_holes": [2.48, 3.32]}, "LDA": {"for_electrons": [1.54, 0.71], "for_holes": [2.47, 3.3]}, "RPBE": {"for_electrons": [1.65, 0.78], "for_holes": [2.52, 3.39]}, "TASK": {"for_electrons": [2.18, 1.13], "for_holes": [3.18, 4.23]}, "PBEsol_on_a_finer_k-mesh": {"for_electrons": [1.6, 0.75], "for_holes": [2.47, 3.31]}}, "upward_field_in_the_film_MV_per_cm": {"r²SCAN+rVV10": -5.3, "PBEsol": -4.7, "LDA": -4.7, "RPBE": -5.0, "TASK": -6.0}, "r²SCAN+rVV10_in_the_middle": {"upward_polarisation_of_its_structure_at_no_field_uC_per_cm2": -62.5, "upward_displacement_field_uC_per_cm2": -64.9, "strain_across_the_film_percent": -0.4}, "r²SCAN+rVV10_cation_planes_from_the_bottom": {"height_A": [0.0, 2.51, 5.01, 7.53, 10.05, 12.58, 15.1, 17.61], "cations'_offset_above_their_layer's_anions_A": [null, -0.33, -0.33, -0.33, -0.33, -0.32, -0.31, null], "that_offset_in_the_bulk_A": [-0.29, -0.29, -0.29, -0.29, -0.29, -0.29, -0.29, -0.29], "states_at_the_Fermi_level_per_eV_and_cation": [0.18, 0.0078, 0.0007, 5.3e-05, 6.2e-05, 0.00054, 0.011, 0.12], "cations'_mean_Bader_charge_e": [2.15, 2.66, 2.67, 2.67, 2.67, 2.67, 2.66, 2.41]}, "r²SCAN+rVV10_interfaces": {"bottom": {"outermost_cations_to_the_electrode's_first_plane_A": 2.54, "that_plane's_buckling_A": 0.38, "outermost_non-metals'_heights_beyond_those_cations_A": {"O": [0.26, 0.28, 0.52, 0.52, 0.9, 0.99]}, "contacts_from_the_film_to_the_electrode": [{"pair": "O–Ta", "per_nm2": 10.1, "shortest_and_mean_A": [2.0, 2.13]}, {"pair": "Zr–Ta", "per_nm2": 15.1, "shortest_and_mean_A": [2.89, 3.31]}, {"pair": "Hf–Ta", "per_nm2": 15.1, "shortest_and_mean_A": [2.91, 3.35]}], "Bader_charge_of_the_electrode's_nearer_half_e_per_nm2": 1.37, "outermost_non-metals'_mean_Bader_charges_e": {"O": -1.32}, "search": "PET-MAD relaxed 192 structures, and DFT tried 4. In J/m² over the chosen one they had 0.05, 0.47, 0.44, 0.00 in r²SCAN+rVV10, roughly, and -0.09, -0.09, -0.05, 0.00 on PET-MAD."}, "top": {"outermost_cations_to_the_electrode's_first_plane_A": 2.87, "that_plane's_buckling_A": 0.15, "outermost_non-metals'_heights_beyond_those_cations_A": {"H": [1.09, 1.12, 1.44], "O": [1.46, 1.5, 1.57, 1.62, 1.63, 1.66]}, "contacts_from_the_film_to_the_electrode": [{"pair": "H–Ta", "per_nm2": 5.0, "shortest_and_mean_A": [1.82, 1.94]}, {"pair": "O–Ta", "per_nm2": 22.7, "shortest_and_mean_A": [2.11, 2.18]}, {"pair": "Hf–Ta", "per_nm2": 12.6, "shortest_and_mean_A": [3.03, 3.45]}, {"pair": "Zr–Ta", "per_nm2": 13.9, "shortest_and_mean_A": [3.05, 3.58]}], "Bader_charge_of_the_electrode's_nearer_half_e_per_nm2": 6.61, "outermost_non-metals'_mean_Bader_charges_e": {"H": -0.61, "O": -1.35}, "search": "PET-MAD relaxed 192 structures, and DFT tried 4. In J/m² over the chosen one they had 0.00, 0.01, 0.14, 0.15 in r²SCAN+rVV10, roughly, and 0.00, 0.05, 0.05, 0.05 on PET-MAD."}}, "r²SCAN+rVV10_structure": {"formula": "O96Hf24Zr24H3Ta40N30", "cell_A": [[5.245, 0.0, 0.0], [0.005, 15.105, 0.0], [-0.306, 1.048, 30.985]], "only_these_atoms_are_printed": "those from 0.7 Å inside the outermost cations' planes to 3.7 Å outside", "atoms_x_y_z_A": "Ta 0.99 1.52 -2.68; Ta 3.54 5.98 -2.68; Ta 1.07 7.54 -2.67; Ta 3.68 15.03 -2.65; Ta 1.05 10.49 -2.57; Ta 3.54 9.00 -2.53; Ta 1.04 13.53 -2.49; Ta 3.65 12.07 -2.48; Ta 3.41 3.01 -2.35; Ta 0.77 4.46 -2.30; O 0.89 8.96 -0.99; O 3.60 13.80 -0.90; O 1.03 13.90 -0.52; O 3.56 8.71 -0.52; O 3.28 3.12 -0.28; O 0.70 4.36 -0.26; Zr 2.41 0.27 -0.08; Hf 5.06 7.41 -0.04; Zr 2.44 10.28 0.01; Zr 2.62 5.07 0.01; Hf 5.19 2.48 0.04; Hf 4.98 12.49 0.07; O 1.77 4.17 16.92; Zr 2.91 12.64 17.48; Zr 2.81 7.57 17.51; Hf 0.23 0.16 17.56; Hf 0.17 10.14 17.66; Hf 0.07 5.07 17.69; Zr 2.78 2.62 17.75; H 3.53 4.35 18.69; H 4.30 6.85 18.72; H 4.72 1.82 19.05; O 4.37 11.63 19.07; O 1.81 0.86 19.10; O 1.76 10.20 19.18; O 4.44 14.50 19.22; O 1.78 7.06 19.24; O 1.84 13.03 19.27; Ta 0.97 2.48 20.40; Ta 3.57 10.08 20.40; Ta 3.57 7.03 20.41; Ta 3.56 0.97 20.42; Ta 0.94 8.62 20.48; Ta 3.51 4.04 20.49; Ta 0.94 11.58 20.54; Ta 3.58 13.07 20.54; Ta 0.96 14.56 20.54; Ta 0.95 5.56 20.55"}}, "notes_on_the_results": {"doubts": ["With the film polarised upwards, the bottom electrode's plane 1, counted from the film, slid over the next by 1.7 Å, out of its crystal's stacking.", "With the film polarised upwards, the top electrode's plane 2, counted from the film, rearranged, with atoms 0.9 Å (rms) from its crystal's sites.", "In the capacitor that it's compared with, the bottom electrode's plane 1, counted from the film, slid over the next by 1.7 Å, out of its crystal's stacking."]}, "run_times": ["r²SCAN+rVV10 relaxation of the film's bulk crystal in VASP (12 atoms): 974 s on 32 vCPUs (AMD EPYC).", "r²SCAN+rVV10, PBEsol, LDA, RPBE, TASK band edges of the film's bulk crystal in VASP (12 atoms): 110 s on 32 vCPUs (AMD EPYC).", "HSE06 band edges of the film's bulk crystal in VASP (12 atoms): 2,856 s on 32 vCPUs (AMD EPYC).", "r²SCAN+rVV10 Berry phases and PBEsol optical permittivity of the film's bulk crystal in VASP (12 atoms): 1,084 s on 32 vCPUs (AMD EPYC).", "r²SCAN+rVV10 relaxation of an electrode's bulk crystal in VASP (8 atoms): 528 s on 16 vCPUs (AMD EPYC).", "r²SCAN+rVV10 relaxation and single points of a molecule in VASP (2 atoms): 117 s on 16 vCPUs (AMD EPYC).", "search for an interface's structure with the learned potential PET-MAD, 4 runs (142 to 145 atoms): 635 to 844 s each on 32 vCPUs (AMD EPYC, Intel Xeon).", "first relaxation of a capacitor with the learned potential PET-MAD, 17 runs (178 to 217 atoms): 24 to 48 s each on 8 vCPUs (AMD EPYC, Intel Xeon).", "r²SCAN+rVV10 relaxation of a capacitor in VASP, with steps from PET-MAD, 18 runs (178 to 217 atoms): 1,845 to 5,963 s each on 32 vCPUs (AMD EPYC, Intel Xeon).", "r²SCAN+rVV10 single point of a capacitor in VASP, with Bader charges by critic2, 3 runs (214 to 217 atoms): 1,119 to 2,240 s each on 32 vCPUs (AMD EPYC, Intel Xeon).", "PBEsol, LDA, RPBE single points of a capacitor in VASP, 3 runs (214 to 217 atoms): 1,859 to 2,364 s each on 32 vCPUs (AMD EPYC).", "PBEsol single point of a capacitor in VASP, 3 runs (214 to 217 atoms): 1,027 to 2,198 s each on 32 vCPUs (AMD EPYC, Intel Xeon).", "r²SCAN+rVV10 single point of a capacitor with spin in VASP, 3 runs (214 to 217 atoms): 3,561 to 6,018 s each on 32 vCPUs (AMD EPYC, Intel Xeon).", "TASK single point of a capacitor in VASP, 3 runs (214 to 217 atoms): 1,332 to 1,673 s each on 32 vCPUs (AMD EPYC, Intel Xeon).", "r²SCAN+rVV10 band edges and Berry phase of a crystal that repeats the film's middle in VASP, 3 runs (12 atoms): 87 to 333 s each on 32 vCPUs (AMD EPYC)."]}